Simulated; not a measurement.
{"fragment": "SiH3OC(CH3)(CHC(CH3)(O))", "formula": "SiC5H10O2", "face": "NiSi(010)", "about": "Part of a network of reactions for the thermal atomic layer deposition of NiSi on itself. The slab was cut from the crystal at rev-vdW-DF2's lattice (a = 5.156, b = 3.364, c = 5.600 Å), and is 6.7 Å thick, with its lowest 40% of atoms held and Ni and Si outermost. In rev-vdW-DF2 its surface energy is 16% above that of the lowest face that was tried, (111), at chemical potentials midway between those of the film's equilibria with its two neighbouring solids. In rev-vdW-DF2's tests of this slab with Cl, CO and an adatom, a finer k-mesh than the energies' moved an energy of adsorption by up to 0.01 eV (0.9%), a wider cell (where the site was the same) by 0.05 eV (3.9%), and more held layers by 0.03 eV (2.3%), where the percentages are of those energies' mean size. Large adsorbates in the wide cell also shift the top atoms sideways, by up to 0.5 Å, which those tests don't cover. ", "method": "Plane-wave PAW DFT. rev-vdW-DF2 made the structures and vibrations, from starts that learned potentials proposed, and r²SCAN+rVV10, optB88-vdW and RPBE are single points on those structures. optB88-vdW is close kin to rev-vdW-DF2, so their agreement shows little, and RPBE has no dispersion, so it binds large fragments too weakly. A star marks what is adsorbed. Each fragment is alone in its cell on a clean face, where a film that grows is crowded and rough. Energies are electronic, with no zero-point energy unless they say so. The slab is Ni40Si40, with its lowest 32 atoms held, in a cell of 1.16 nm² by 22.5 Å, with a dipole correction. Its k-mesh is 2×2 shifted for structures and 3×3 shifted for energies, which are extrapolated from a Gaussian smearing of 0.2 eV. Each energy had a search for lower electronic states. rev-vdW-DF2's also tested for a magnet, and the other methods have spin only where it found one. Free molecules and solids were relaxed in rev-vdW-DF2 too, in cells and meshes of their own, and each method has one cutoff for them and the slab. Atoms count as bonded within 1.22 times the sum of their covalent radii plus 0.1 Å, and hollows of different stacking aren't told apart. Wavenumbers are with the slab held still, so by the reduced mass the stretch of a bond to one of its atoms is too low, by up to about half where that atom is much the lighter.", "search": "The learned potential PET-MAD relaxed 112 starts, which were made by bringing the free molecule down onto the face, and as that could put its centre on the slab, 72 more that were docked. It then tried 96 changes to the lowest. Another learned potential relaxed 144 more starts. DFT relaxed 3 of the proposed structures.", "known_errors": ["Against 9 binding energies of H, O and small molecules on Ru, Rh and Ir, derived from measurements, the mean absolute error was 0.33 eV (29% of the mean size) in rev-vdW-DF2, 0.49 (43%) in r²SCAN+rVV10, 0.33 (29%) in optB88-vdW and 0.29 (25%) in RPBE. In rev-vdW-DF2, all of them were too strong. RPBE's error is mostly that of NH₃ and two alkanes, which it binds too weakly or not at all. In rev-vdW-DF2, 7 differences between them of over 0.2 eV (0.61 on average) were 25% off, and 100% had the right sign. So rev-vdW-DF2 missed our pass mark (0.2 eV and 25%, with differences under 50% off and 85% right in sign). Trends between faces are barely tested. No measured case had a halogen, a precursor or a large ligand, or was on Mo or a compound.", "A random 75 early fragments were searched again, about three times as hard and from another seed. In rev-vdW-DF2 that found a state over 0.1 eV lower (3% of a mean formation energy) in 6 of them, by at most 0.8 eV. The larger ones among them had had about 50 to 65 starts on PET-MAD, where later ones have 112."], "first_starts_that_became_something_else_on_PET-MAD": {"SiH2OC(CH3)(CHC(CH3)(O))* + H*": 2, "acac* + SiH3*": 1}, "adsorption_energy_eV": {"reaction": "SiH3OC(CH3)(CHC(CH3)(O))(g) → SiH3OC(CH3)(CHC(CH3)(O))*", "rev-vdW-DF2": -3.08, "r²SCAN+rVV10": -3.73, "optB88-vdW": -2.91, "RPBE": -1.01, "range": "2.72 eV, 101% of their mean size (0.82 eV without RPBE)", "signs": "agree"}, "formation_energy_eV": {"reaction": "5 CH4(g) + 2 H2O(g) + SiH4(g) → SiH3OC(CH3)(CHC(CH3)(O))* + 9 H2(g)", "rev-vdW-DF2": 2.06, "r²SCAN+rVV10": 2.11, "optB88-vdW": 2.08, "RPBE": 5.19, "range": "3.13 eV, 109% of their mean size (0.05 eV without RPBE)", "signs": "agree"}, "desorption": {"about": "Whole, by detailed balance with an ideal gas, assuming that every collision sticks with no barrier, on 15 sites a nm². It may react sooner. The adsorbate's atoms vibrate harmonically on a rigid slab, with imaginary modes and those under 50 cm⁻¹ raised to that, which understates the entropy of what is loosely bound.", "°C": [200, 300, 400], "rev-vdW-DF2_zero_point_change_on_adsorbing_eV": -0.07, "free_energy_of_adsorption_at_10_Pa_eV": {"rev-vdW-DF2": [-1.47, -1.11, -0.76], "r²SCAN+rVV10": [-2.11, -1.76, -1.4], "optB88-vdW": [-1.3, -0.94, -0.59], "RPBE": [0.6, 0.96, 1.31]}, "log10_rate_constant_per_s": {"rev-vdW-DF2": [-11.8, -6.0, -1.9], "r²SCAN+rVV10": [-18.7, -11.6, -6.7], "optB88-vdW": [-10.0, -4.5, -0.6], "RPBE": [10.2, 12.2, 13.6], "range": [28.9, 23.8, 20.3], "range_without_RPBE": [8.7, 7.1, 6.1]}}, "in_rev-vdW-DF2": {"bonded": "C to 1 Ni and 1 Si; O to 1 Si; C to 1 Si (×2); Si to 2 Ni and 1 Si; H to 1 Ni (×2)", "bonds_to_the_slab_Å": {"C5–Ni(s)": [2.07], "C5–Si(s)": [2.3], "O6–Si(s)": [1.67], "C7–Si(s)": [1.95], "C9–Si(s)": [1.98], "Si15–Ni(s)": [2.31, 2.37], "Si15–Si(s)": [2.8], "H17–Ni(s)": [1.59], "H18–Ni(s)": [1.61]}, "own_bonds_Å": {"C1–C5": 1.52, "C5–O6": 1.5, "C5–C7": 1.53, "C7–C9": 1.56, "C9–C10": 1.53, "C9–O14": 1.45, "O14–Si15": 1.67, "Si15–H16": 1.49, "Si15–H17": 1.73, "Si15–H18": 1.68}, "bader_charge_e": -2.19, "bader_charges_e": {"C1": 0.04, "C5": 0.18, "O6": -1.28, "C7": -0.58, "C9": -0.12, "C10": 0.02, "O14": -1.3, "Si15": 2.35}, "work_function_eV": {"clean": 5.01, "with_it": 4.78}, "d_band_centre_of_the_bonded_atoms_when_clean_eV": -1.77, "largest_move_of_a_slab_atom_Å": 0.28, "wavenumbers_cm-1": "124 144 161 198 203 225 233 243 267 270 293 326 362 409 446 485 492 526 544 647 665 685 718 734 784 833 891 938 982 990 1007 1019 1053 1076 1095 1133 1206 1248 1336 1341 1361 1410 1415 1416 1491 1563 2171 2777 2842 2896 2949 2987 3001 3058", "poses_and_their_eV_above_it_on_the_structures_mesh": [["C to 1 Ni and 1 Si; O to 1 Si; C to 1 Si (×2); Si to 2 Ni and 1 Si; H to 1 Ni (×2)", 0.0], ["O to 1 Si; C to 1 Ni; C to 1 Si; Si to 2 Ni; H to 1 Ni (×2)", 0.17], ["C to 1 Ni and 1 Si; O to 1 Si; C to 1 Ni; C to 1 Si; Si to 2 Ni; H to 1 Ni (×2)", 0.23]], "structure_Å": "C1 0.00 0.00 2.83; H2 -0.65 -0.12 3.72; H3 0.62 0.89 2.98; H4 0.65 -0.88 2.76; C5 -0.88 0.12 1.60; O6 -1.67 -1.16 1.52; C7 -1.96 1.20 1.64; H8 -2.61 0.93 2.49; C9 -1.62 2.72 1.77; C10 -2.83 3.43 2.36; H11 -2.68 4.52 2.41; H12 -3.76 3.25 1.77; H13 -3.02 3.05 3.38; O14 -0.52 3.01 2.67; Si15 0.77 3.86 2.05; H16 1.59 4.28 3.21; H17 0.07 5.40 1.68; H18 1.83 2.69 1.50; Si(s) -1.04 -1.56 0.03; Ni(s) 0.42 0.15 -0.01; Si(s) -3.06 1.04 0.04; Si(s) -1.10 3.43 0.00; Ni(s) 0.47 5.16 0.16; Ni(s) 1.19 2.69 0.03"}, "run_times": ["a search for a fragment's poses with the learned potential PET-MAD (98 atoms): 1,365 s on 16 vCPUs (Intel Xeon).", "relaxations with a learned potential, and not DFT (98 atoms): 31 s on one shared H100.", "rev-vdW-DF2 relaxation of a slab, 4 runs (80 to 98 atoms): 40 to 243 s each on 16 vCPUs (AMD EPYC, Intel Xeon).", "rev-vdW-DF2 single point on a slab, with a search for lower electronic states, 3 runs (80 to 98 atoms): 25 to 334 s each on 16 vCPUs (AMD EPYC, Intel Xeon).", "r²SCAN+rVV10 single point on a slab, with a search for lower electronic states, 2 runs (80 to 98 atoms): 161 to 243 s each on 16 vCPUs (AMD EPYC, Intel Xeon).", "optB88-vdW single point on a slab, with a search for lower electronic states, 2 runs (80 to 98 atoms): 48 to 51 s each on 16 vCPUs (AMD EPYC, Intel Xeon).", "RPBE single point on a slab, with a search for lower electronic states, 2 runs (80 to 98 atoms): 28 to 44 s each on 16 vCPUs (AMD EPYC).", "rev-vdW-DF2 force constants of an adsorbate by finite differences in the DFT code, 3 runs (98 atoms): 438 to 1,061 s each on 16 vCPUs (AMD EPYC, Intel Xeon)."]}